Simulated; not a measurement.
{"formula": "K2GaSb2", "space_group": "Pnma", "property": "Mössbauer parameters", "of": {"nucleus": "121Sb"}, "method": {"name": "r²SCAN+rVV10", "program": "dft", "known_error": "In our tests its isomer shifts missed 16 measured ones by 0.5 mm/s on average, and its quadrupole couplings missed 83 measured ones of various elements, three of them Sb's, by 10% in the median."}, "notes": ["The parameters are for atoms at rest. Velocities are for the γ ray of 37.13 keV. The coupling is eQVzz, for the ground level's tabulated quadrupole moment Q of −543 mb (Stone, IAEA, INDC(NDS)-0833, 2021). A site's number counts its element's sites in the structure's order.", "The isomer shift is against InSb, from the density at the nucleus by a straight line that is fitted to the measured shifts of 16 sites. In our tests that line put InSb itself at +0.47 mm/s, and not at zero. How well it ranks similar crystals hasn't been tested.", "Spin–orbit coupling is left out, which can move the gradients at and beside Sb. In our tests it moved some heavy elements' by next to nothing, and Bi's in Bi₂Se₃ by over half.", "Where the asymmetry is near 1, the signs and Vzz's axis say little.", "The remaining notes are on the crystal's structure and ground state.", "The gap in r²SCAN+rVV10 is typically 20 to 30% too narrow, by our tests."], "structure": {"cell": {"a": 15.055, "b": 10.28, "c": 9.085}, "sites": [["K", "8d", 0.0159, 0.0275, 0.2269], ["K", "8d", 0.2338, 0.5299, 0.5906], ["Ga", "4c", 0.0941, 0.25, 0.5843], ["Ga", "4c", 0.3209, 0.25, 0.7766], ["Sb", "4c", 0.1517, 0.25, 0.8501], ["Sb", "4c", 0.2016, 0.25, 0.3646], ["Sb", "4c", 0.3714, 0.25, 0.504], ["Sb", "4c", 0.4309, 0.25, 0.9984]], "relaxed_in": "r²SCAN+rVV10", "starting_structure": "a calculated one from the Materials Project"}, "values": {"sites": {"Sb1": {"isomer_shift_mm_per_s": -0.12, "quadrupole_coupling_mm_per_s": -5.39, "Vzz_1e21_V_per_m2": 12.3, "asymmetry": 0.95, "Vzz_axis": "at 57° to its shortest bond (to Ga)"}, "Sb2": {"isomer_shift_mm_per_s": -0.01, "quadrupole_coupling_mm_per_s": -13.63, "Vzz_1e21_V_per_m2": 31.1, "asymmetry": 0.69, "Vzz_axis": "at 63° to its shortest bond (to Ga)"}, "Sb3": {"isomer_shift_mm_per_s": -0.48, "quadrupole_coupling_mm_per_s": -13.28, "Vzz_1e21_V_per_m2": 30.3, "asymmetry": 0.73, "Vzz_axis": "at 65° to its shortest bond (to Ga)"}, "Sb4": {"isomer_shift_mm_per_s": 0.37, "quadrupole_coupling_mm_per_s": -7.27, "Vzz_1e21_V_per_m2": 16.6, "asymmetry": 0.71, "Vzz_axis": "at 38° to its shortest bond (to Ga)"}}, "mean_isomer_shift_mm_per_s": -0.06}, "ground_state": {"method": "r²SCAN+rVV10", "program": "dft", "energy_above_hull_meV_per_atom": 0, "magnetic_order": "none"}, "notes_on_the_results": {"notes": ["By Löwdin's projections, Sb2's valence shell holds 1.64 s and 3.87 p electrons, of which the p orbital along the axis of Vzz holds 1.00 electrons, and the two across it 1.44 each on average; Sb3's valence shell holds 1.67 s and 3.77 p electrons, of which the p orbital along the axis of Vzz holds 0.96 electrons, and the two across it 1.41 each on average; Sb4's valence shell holds 1.57 s and 3.95 p electrons, of which the p orbital along the axis of Vzz holds 1.08 electrons, and the two across it 1.43 each on average. These counts move charge from anions to cations, so they compare only between sites with like neighbours, and to about 0.03 electron. In our tests such counts followed large changes of a gradient, but not always those of about 10%. In a few test crystals an s electron was worth about −19 mm/s of shift, and a p electron +1."]}, "run_times": {"this_property": ["r²SCAN+rVV10 single point with electric field gradients (40 atoms, 36 k-points): 32 s on 16 vCPUs (AMD EPYC).", "r²SCAN+rVV10 single point (40 atoms, 36 k-points): 46 s on 16 vCPUs (AMD EPYC).", "Together these used 21 vCPU-minutes."]}}